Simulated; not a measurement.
{"formula": "Fe3O4F2", "space_group": "C2/m", "property": "magnetic ground state among collinear orders", "method": {"name": "r²SCAN+U (U = 2.5 eV on Fe)", "program": "dft", "known_error": "On oxides and halides with a U in our tests, it told rightly whether a magnet has a net moment or is an antiferromagnet in 158 of 184, missed measured ordered moments by 0.3 μB on average, and gave an order to 10 of 11 that really have none. Its competing phases and elements may have used any of our builds. Put on one zero, their energies agreed within 0.13 meV per atom in nine of ten, but about one magnetic run in fifty ended in another state."}, "notes": ["The moments are spins alone, and a site's is that within a sphere whose radius is about 0.4 of its atom's shortest bond.", "A label such as Fe1 counts that element's sites, in the structure's order.", "In our tests on oxides, the gap in r²SCAN with a U missed measured ones by 0.5 eV on average, and was about as often too wide as too narrow."], "caution": "Some of these results are doubtful; see the notes after them.", "structure": {"cell": {"a": 9.168, "b": 6.27, "c": 7.379, "beta": 115.63}, "sites": [["Fe", "2a", 0, 0, 0], ["Fe", "2c", 0, 0, 0.5], ["Fe", "4i", 0.3179, 0, 0.3403], ["Fe", "4i", 0.3336, 0, 0.8297], ["O", "4g", 0, 0.2954, 0], ["O", "4i", 0.0952, 0, 0.2782], ["O", "8j", 0.1627, 0.1946, 0.6551], ["F", "4i", 0.2397, 0, 0.0355], ["F", "4i", 0.4421, 0, 0.6383]], "relaxed_in": "r²SCAN+U (U = 2.5 eV on Fe)", "starting_structure": "a calculated one from the Materials Project"}, "values": {"magnetic_order": "ferrimagnetic", "kind_of_order_is_decided_in_this_method": true, "net_moment_μB_per_formula_unit": 0.0, "site_moments_μB": {"Fe1": 3.29, "Fe2": -3.45, "Fe3": 3.87, "Fe4": -3.94, "O1": -0.14, "O2": 0.12, "F1": 0.06, "F2": 0.04}, "list_of_orders": [{"order": "the ground state's order (spins opposed in none of the Fe1–Fe3 pairs at 2.93 Å, all of the Fe3–Fe4 pairs at 3.46 Å, all of the Fe1–Fe4 pairs at 3.49 Å, all of the Fe2–Fe3 pairs at 3.53 Å and all of the Fe1–Fe2 pairs at 3.71 Å)", "energy_meV_per_magnetic_atom": -101}, {"order": "spins opposed in all of the Fe1–Fe3 pairs at 2.93 Å, all of the Fe3–Fe4 pairs at 3.46 Å, none of the Fe1–Fe4 pairs at 3.49 Å, all of the Fe2–Fe3 pairs at 3.53 Å and none of the Fe1–Fe2 pairs at 3.71 Å", "energy_meV_per_magnetic_atom": -96}, {"order": "spins opposed in half of the Fe1–Fe3 pairs at 2.93 Å, all of the Fe3–Fe4 pairs at 3.46 Å, half of the Fe1–Fe4 pairs at 3.49 Å, all of the Fe2–Fe3 pairs at 3.53 Å and half of the Fe1–Fe2 pairs at 3.71 Å", "energy_meV_per_magnetic_atom": -95}, {"order": "parallel spins", "energy_meV_per_magnetic_atom": 0}]}, "ground_state": {"method": "r²SCAN+U", "program": "dft", "energy_above_hull_meV_per_atom": 97}, "notes_on_the_results": {"notes": ["By their coarse meshes of k-points, the list's energies can be several meV off.", "Another structure of this formula, one from the Materials Project in space group Pnnm, lies 20 meV per atom below the crystal.", "Spins are parallel out to 3.15 Å, and opposed in all of the Fe3–Fe4 pairs at 3.44 Å and in all of the Fe1–Fe4 pairs at 3.48 Å.", "This is the lowest state found from 39 collinear starts. The list's distances and energies, per Fe, are from rougher runs with fewer k-points, on the structure relaxed from parallel spins. With the two compared states relaxed and with the full k-points, this state lies 108 meV per Fe below parallel spins. The list leaves out further states, from −94 up.", "The electrons with a U may settle in several states, and this is the lowest that a search found in this cell."]}}